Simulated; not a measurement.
{"formula": "Ti(PO4)F", "space_group": "C2/c", "property": "dielectric response", "method": {"name": "r²SCAN perturbation theory, at 0 K", "program": "dft", "known_error": "In our tests against measurements, in r²SCAN, electronic permittivities under 5, in transition metals' compounds, were typically 10% off (4 crystals), and static ones under 20 were 4% off (85, mostly measured at room temperature)."}, "notes": ["The indices and the reflectance, at normal incidence, hold well below the gap and above the vibrations, and the polarisability is by Clausius and Mossotti's relation. A single permittivity is a mean over directions, and the single index and the reflectance follow from the mean electronic permittivity. The principal indices are listed lowest first, and the birefringence is their spread.", "Tensors have x along a and y in the plane of a and b, and a Born tensor is that of the atom at its site's listed position, with a row for each direction of the field. An element's sites are numbered in the structure's order.", "The listed frequencies are harmonic, at Γ and transverse, with each degenerate set given once. Stability away from Γ wasn't calculated.", "The remaining notes are on the crystal's structure and ground state.", "In a wide-gap oxide of Ti, V, Nb, Ta, Mo or W, the gap in r²SCAN is typically 0 to 15% below the measured edge of absorption, by our tests."], "caution": "Some of these results are doubtful; see the notes after them.", "structure": {"cell": {"a": 7.334, "b": 7.123, "c": 7.317, "beta": 118.73}, "sites": [["Ti", "4c", 0.25, 0.25, 0], ["P", "4e", 0, 0.1286, 0.25], ["O", "8f", 0.1034, 0.2538, 0.1567], ["O", "8f", 0.1644, -0.0027, 0.9199], ["F", "4e", 0, 0.6685, 0.25]], "relaxed_in": "r²SCAN", "starting_structure": "a calculated one from the Materials Project"}, "values": {"static_permittivity": 16.4, "electronic_permittivity": 3.77, "ionic_permittivity": 12.6, "refractive_index": 1.94, "principal_refractive_indices": [1.843, 1.934, 2.046], "birefringence": 0.203, "reflectance_below_the_gap": 0.103, "electronic_polarisability_Å3_per_formula_unit": 9.61, "static_permittivity_tensor": [[18.2, 0, 0.8], [0, 12.5, 0], [0.8, 0, 18.5]], "electronic_permittivity_tensor": [[3.96, 0, -0.35], [0, 3.74, 0], [-0.35, 0, 3.62]], "born_charges_e": [{"site": "Ti", "mean": 5.64, "tensor": [[6.1, 0.7, -0.44], [1.85, 5.14, -0.31], [-0.35, 1.4, 5.67]]}, {"site": "P", "mean": 5.17, "tensor": [[5.54, 0, -0.64], [0, 5.24, 0], [-0.82, 0, 4.73]]}, {"site": "O1", "mean": -2.41, "tensor": [[-3.64, -0.74, 1.5], [-1.19, -1.63, 0.63], [1.55, 0.36, -1.97]]}, {"site": "O2", "mean": -2.25, "tensor": [[-1.52, -0.88, -0.41], [-0.74, -3.26, -0.99], [-0.41, -1.44, -1.98]]}, {"site": "F", "mean": -1.47, "tensor": [[-1.32, 0, -1.1], [0, -0.6, 0], [-1.1, 0, -2.5]]}], "infrared_active_frequencies_cm-1": [123, 175, 191, 206, 240, 272, 273, 293, 342, 376, 403, 415, 451, 474, 570, 627, 633, 952, 973, 995, 1051], "permittivity_that_each_adds": [1.59, 0.05, 0.57, 0.03, 0.0, 1.67, 1.51, 1.9, 2.54, 0.13, 0.51, 0.02, 0.73, 0.04, 0.09, 0.01, 0.02, 0.29, 0.42, 0.52, 0.01], "other_optical_frequencies_cm-1": [100, 136, 169, 205, 275, 301, 306, 389, 408, 444, 503, 546, 599, 628, 989, 992, 1073, 1148], "highest_polar_longitudinal_frequency_cm-1": 1214}, "ground_state": {"method": "r²SCAN", "program": "dft", "energy_above_hull_meV_per_atom": 0, "magnetic_order": "none"}, "notes_on_the_results": {"notes": ["The k-mesh may be coarse for the vibrations. It wasn't refined further, since a small error in their forces would change the static permittivity by under 4%.", "Of the 12.6 that the ions add to the mean permittivity, 2.54 comes from the vibration at 342 cm⁻¹ (kinetic energy 74% O and 21% Ti), 1.90 from that at 293 cm⁻¹ (49% Ti and 40% O) and 1.67 from that at 272 cm⁻¹ (42% O, 33% Ti and 24% F). The lowest vibration that adds 0.1 or more is at 123 cm⁻¹ (72% Ti, 18% O and 10% P), and adds 1.59. The polar vibrations' mean frequency, weighted by what each adds and taken over inverse squares, is 240 cm⁻¹.", "The lowest optical vibration's kinetic energy is 79% O, 11% P and 10% F, and the highest one's 65% O and 33% P.", "The structure's symmetry forbids piezoelectricity."]}, "run_times": {"this_property": ["r²SCAN DFPT Γ-point phonons, permittivity and Born charges with their ground state (14 atoms, 60 k-points, further k-points of its own for the field's response): 29 s on 16 vCPUs (AMD EPYC)."]}}